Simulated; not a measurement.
{"formula": "KTl3Zn2F8", "space_group": "P-3m1", "property": "Bader charges", "method": {"name": "r²SCAN, with Bader's analysis of the density", "program": "our DFT code", "known_error": "In our tests on over 100 crystals, our DFT code's and VASP's mean charges of an element differed by 0.01 e in the median, and by about 0.3 e at most, in perchlorates, where our DFT code's match a calculation with all the electrons."}, "notes": ["A Bader charge is not an oxidation state: in a salt it's usually smaller, and in an alloy it also counts how the atoms share the space.", "Our own script averages the atoms' charges, and gives any maximum of the density on a bond between two like atoms of a non-metal or metalloid to those atoms.", "The values leave out spin–orbit coupling.", "The remaining notes are on the crystal's structure and ground state.", "Without spin–orbit coupling, the gap in r²SCAN of a halide of Tl or Pb is typically about 10% too narrow.", "With spin–orbit coupling a gap in r²SCAN is usually too narrow, so it needn't be nearer the real one than the gap without."], "structure": {"cell": {"a": 6.085, "c": 8.2}, "sites": [["K", "1a", 0, 0, 0], ["Tl", "1b", 0, 0, 0.5], ["Tl", "2d", "1/3", "2/3", 0.1672], ["Zn", "2d", "1/3", "2/3", 0.686], ["F", "2d", "1/3", "2/3", 0.4559], ["F", "6i", 0.1679, 0.8321, 0.7757]], "relaxed_in": "r²SCAN", "starting_structure": "a calculated one from the Alexandria database"}, "values": {"mean_charges_e": {"K": 0.88, "Tl": 0.87, "Zn": 1.44, "F": -0.8}, "mean_basin_volumes_Å3": {"K": 17.8, "Tl": 30.9, "Zn": 11.1, "F": 16.3}}, "ground_state": {"method": "r²SCAN", "program": "our DFT code", "energy_above_hull_meV_per_atom": 94, "magnetic_order": "none"}, "run_times": {"this_property": ["Our DFT code, r²SCAN single point with Bader charges (14 atoms, 144 k-points): 13 s on 4 vCPUs (Intel Xeon)."]}}